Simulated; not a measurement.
{"formula": "La3AgSiS7", "space_group": "P6_3", "property": "point defect", "of": {"defect": "N on S's site", "site": ["S", "6c", 0.1194, 0.5935, 0.7659]}, "method": {"name": "DD-RSH-CAM supercell at one k-point, with the atoms held where r²SCAN left them after a search in PBEsol, and corrected for its size", "program": "VASP 6.6.1, with our DFT code for the band gap and the permittivities, and pydefect 0.10.1 for the correction", "known_error": "Four deep acceptors' levels were 0.4 to 1.2 eV deeper than measured."}, "notes": ["VASP then ran DD-RSH-CAM on four of the defect's structures and on the perfect cell, with the atoms held. Those are the states that were stable in r²SCAN or might become so, and the hybrid hasn't tested any other charge. The valence-band top is the perfect cell's highest level, moved by r²SCAN's step from its k-point to the true top, and the gap of 3.1 eV is DD-RSH-CAM's by our DFT code. DD-RSH-CAM's share of exact exchange falls from 100% at short range to 15% at long range, which is the inverse of the crystal's electronic permittivity, and is half way between at 0.4 Å.", "Only the nearest neighbours are listed, so longer bonds may be left out.", "The remaining notes are on the crystal's structure and ground state.", "r²SCAN puts Cu's and Ag's filled d levels too high, so such a compound's gap is typically 0.6 to 1.1 eV too narrow, and can close."], "caution": "Some of these results are doubtful; see the notes after them.", "values": {"host_band_gap_eV": 3.09, "stable_charges": [1, -1], "transition_levels": [{"charges": "+1/-1", "above_valence_band_eV": 1.21, "below_conduction_band_eV": 1.88}]}, "structure": {"cell": {"a": 10.497, "c": 5.817}, "sites": [["Ag", "2a", 0, 0, 0], ["La", "6c", 0.121, 0.3596, 0.0363], ["Si", "2b", "1/3", "2/3", 0.6251], ["S", "2b", "1/3", "2/3", 0.2638], ["S", "6c", 0.0868, 0.2637, 0.5243], ["S", "6c", 0.1194, 0.5935, 0.7659]], "relaxed_in": "r²SCAN", "starting_structure": "a measured one from the Crystallography Open Database"}, "ground_state": {"method": "r²SCAN", "program": "our DFT code", "energy_above_hull_meV_per_atom": 0, "magnetic_order": "none"}, "notes_on_the_results": {"notes": ["Charges from +1 to −1 were calculated, in a supercell of 48 atoms whose images lie 10.5 Å apart. There, at one mean-value k-point, away from Γ, VASP relaxed 13 defect structures with PBEsol, and then, with r²SCAN, the best at each charge that the defect held. A relaxation stops, often at its first step in the second functional, once it is predicted to gain under 4 meV more in the first or 8 meV in the second, and that gain is counted. One that runs out of steps may have up to 50 meV left. The size correction (after Kumagai and Oba) uses a static permittivity of 14.9 to 15.6 by axis. Of three sites it is on the one that is lowest at a charge of −1, by 0.16 and 1.27 eV in PBEsol. Its other charges were started only there, and on another site its levels may differ.", "As the Fermi level rises through the gap, the defect's charge goes from +1 to −1. (+1/−1) lies 1.21 eV above the valence-band top and 1.88 eV below the conduction-band bottom. It takes more than one electron at once (negative U), and there the charge 0 lies 0.18 eV higher.", "Counting from the valence-band top, the study from r²SCAN's energies, in HSE06's gap of 2.8 eV, has (+1/−1) at 0.81 eV. That puts (+1/−1) 1.98 eV below HSE06's conduction-band bottom.", "At a charge of −1, it has 1 Si at 1.71 Å and 3 La at 2.49 to 2.87 Å, where S had 1 Si at 2.14 Å and 3 La at 2.92 to 3.10 Å, and one La atom has moved 0.7 Å towards the defect's site. At a charge of +1, it has 1 Si at 1.78 Å, 1 S at 1.78 Å and 2 La at 2.63 to 2.72 Å, where S had 1 Si at 2.14 Å and 3 La at 2.92 to 3.10 Å (of which 1 La is now 4.24 Å away), and lies 1.3 Å off the site.", "Much of the conduction-band bottom lies on La, whose 4f levels r²SCAN misplaces, so the defect's levels are less sure than usual."]}, "run_times": {"this_property": ["Our DFT code, r²SCAN DFPT permittivity and Born charges with their ground state (24 atoms, 45 k-points, further k-points of its own for the field's response): 58 s on 16 vCPUs (AMD EPYC).", "Our DFT code, RPA@r²SCAN dielectric matrix at one q-point with its ground state (24 atoms, 2 k-points, 2,316 empty bands, 100 eV screening cutoff): 1.7 min on 16 vCPUs (AMD EPYC).", "Our DFT code, DD-RSH-CAM single point (24 atoms, 36 k-points): 2.3 min on 32 vCPUs (AMD EPYC).", "Our DFT code, DD-RSH-CAM's screened stand-in single point with band energies (24 atoms, 36 k-points, bands at 2 k-points): 2.3 min on 32 vCPUs (AMD EPYC).", "Our DFT code, r²SCAN single point (24 atoms, 36 k-points): 22 s on 4 vCPUs (AMD EPYC).", "Our DFT code, HSE06 single point with band energies (24 atoms, 36 k-points, bands at 2 k-points): 3.0 min on 32 vCPUs (AMD EPYC).", "Our DFT code, r²SCAN single point with band energies (24 atoms, 45 k-points, bands at 4 k-points): 31 s on 4 vCPUs (AMD EPYC).", "Our DFT code, r²SCAN DFPT Γ-point phonons, permittivity and Born charges with their ground state (24 atoms, 45 k-points, further k-points of its own for the field's response): 2.6 min on 16 vCPUs (AMD EPYC).", "pydefect, finite-size charge corrections, 27 runs: 2 to 4 s each on 4 vCPUs, summing to 77 s.", "Its runs, timed or not, include those on the perfect crystal, and the semilocal search for the defect's structures."]}}